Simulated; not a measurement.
{"formula": "Cd2OSe", "space_group": "I-42d", "property": "elastic stiffness", "method": {"name": "r²SCAN, from the stresses under strains of about 1% with the atoms relaxed, at 0 K", "program": "dft", "known_error": "In our tests of r²SCAN on semiconductors and insulators without moments, the bulk modulus was typically 6% from the measured one (167 crystals), and the shear modulus 4%, mostly too high (57)."}, "notes": ["The constants are the independent ones, in Voigt's notation, with x along a and y in the plane of a and b.", "The first three moduli are a polycrystal's, as Hill's means of Reuss's and Voigt's bounds, and they give the sound speeds and the Debye temperature. The hydrostatic bulk modulus is a single crystal's, in the limit of zero pressure. The minimum conductivity is Cahill's estimate of what vibrations alone would carry in the same solid fully disordered, at high temperature, and isn't the crystal's.", "An elastically stable crystal can still have unstable vibrations.", "The remaining notes are on the crystal's structure and ground state.", "The gap of an oxide of Zn, Cd, In or tetravalent Sn in r²SCAN is often half the real one."], "caution": "Some of these results are doubtful; see the notes after them.", "values": {"bulk_modulus_GPa": 75.1, "shear_modulus_GPa": 15.5, "young_modulus_GPa": 43.4, "poisson_ratio": 0.4, "elastically_stable": true, "elastic_constants_GPa": {"C11": 85.6, "C12": 69.3, "C13": 70.4, "C33": 85.1, "C44": 28.3, "C66": 18.1}, "density_g_per_cm3": 6.16, "hydrostatic_bulk_modulus_GPa": 75.1, "bulk_modulus_bounds_GPa": [75.1, 75.1], "shear_modulus_bounds_GPa": [12.9, 18.0], "universal_anisotropy_index": 2.0, "bulk_over_shear_modulus": 4.86, "young_moduli_along_x_y_z_GPa": [22.9, 22.9, 21.1], "linear_compressibilities_along_x_y_z_per_TPa": [4.5, 4.5, 4.31], "longitudinal_sound_speed_km_per_s": 3.94, "transverse_sound_speed_km_per_s": 1.58, "mean_sound_speed_km_per_s": 1.79, "debye_temperature_K": 192, "minimum_lattice_thermal_conductivity_W_per_m_K": 0.51}, "structure": {"cell": {"a": 5.609, "c": 10.962}, "sites": [["Cd", "8d", 0.1815, 0.25, 0.125], ["O", "4a", 0, 0, 0], ["Se", "4b", 0, 0, 0.5]], "relaxed_in": "r²SCAN", "starting_structure": "a calculated one from the Alexandria database"}, "ground_state": {"method": "r²SCAN", "program": "dft", "energy_above_hull_meV_per_atom": 84, "magnetic_order": "none"}, "notes_on_the_results": {"notes": ["The crystal is so anisotropic that its polycrystal's shear modulus, and what follows from that, is only a rough guide."]}, "run_times": {"this_property": ["r²SCAN relaxation in a fixed cell for the elastic constants, 4 runs (8 atoms, 12×12×12 k-mesh): from 1.9 min (4 steps) to 5.8 min (6 steps) on 16 vCPUs, summing to 13 min."]}}